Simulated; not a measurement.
{"formula": "ZrF4", "space_group": "P2_1/c", "property": "point defect", "of": {"defect": "Sb on Zr's site"}, "method": {"name": "HSE06 supercell at one k-point, with the atoms held where r²SCAN left them after a search in PBEsol, and corrected for its size", "program": "VASP 6.6.1, with our DFT code for the band gap and the permittivities, and pydefect 0.10.1 for the correction", "known_error": "Twenty donors' levels were 0.13 eV from measured ones on average, but the eight deeper than 0.1 eV were 0.3 off and the worst 1.2."}, "notes": ["Charges from +1 to −1 were calculated, in a supercell of 80 atoms whose images lie 10.1 Å apart. There, at one mean-value k-point, away from Γ, VASP relaxed eleven defect structures with PBEsol, and then, with r²SCAN, the best at each charge that the defect held. A relaxation stops, often at its first step in the second functional, once it is predicted to gain under 4 meV more in the first or 8 meV in the second, and that gain is counted. One that runs out of steps may have up to 50 meV left. The size correction (after Kumagai and Oba) uses a static permittivity of 8.7 to 12.4 by axis.", "Only the nearest neighbours are listed, so longer bonds may be left out.", "The remaining notes are on the crystal's structure and ground state.", "The measured crystal that matches it was made under high pressure, and may be only metastable at normal pressure.", "The gap of a halide in r²SCAN is typically 25 to 35% too narrow, by our tests."], "caution": "Some of these results are doubtful; see the notes after them.", "structure": {"cell": {"a": 5.589, "b": 5.602, "c": 7.98, "beta": 105.91}, "sites": [["Zr", "4e", 0.2117, 0.1666, 0.1698], ["F", "4e", 0.0053, 0.0399, 0.7086], ["F", "4e", 0.1414, 0.6578, 0.5213], ["F", "4e", 0.3131, 0.2405, 0.4522], ["F", "4e", 0.4827, 0.0423, 0.7348]], "relaxed_in": "r²SCAN", "starting_structure": "a measured one from the Crystallography Open Database"}, "values": {"host_band_gap_eV": 7.84, "stable_charges": [1, -1], "transition_levels": [{"charges": "+1/-1", "above_valence_band_eV": 4.31, "below_conduction_band_eV": 3.53}]}, "ground_state": {"method": "r²SCAN", "program": "our DFT code", "energy_above_hull_meV_per_atom": 0, "magnetic_order": "none"}, "notes_on_the_results": {"notes": ["VASP then ran HSE06 on three of the defect's structures and on the perfect cell, with the atoms held. Those are the states that were stable in r²SCAN or might become so, and the hybrid hasn't tested any other charge. The valence-band top is the perfect cell's highest level, moved by r²SCAN's step from its k-point to the true top, and the gap of 7.8 eV is HSE06's by our DFT code.", "As the Fermi level rises through the gap, the defect's charge goes from +1 to −1. (+1/−1) lies 4.31 eV above the valence-band top and 3.53 eV below the conduction-band bottom. It takes more than one electron at once (negative U), and there the charge 0 lies 0.34 eV higher.", "Counting from the valence-band top, the study from r²SCAN's energies, in the same gap, has (+1/−1) at 4.38 eV.", "At a charge of +1, it has 8 F at 1.92 to 2.12 Å, where Zr had 8 F at 2.04 to 2.21 Å. At a charge of −1, it has 8 F at 2.17 to 2.39 Å, where Zr had 8 F at 2.04 to 2.21 Å.", "HSE06 often makes so wide a gap too narrow, by a few tenths of an eV or, in the widest, by over 2 eV, so levels may lie further from one edge or both than is given, and one just inside the true gap may be missed."]}, "run_times": {"this_property": ["Our DFT code, r²SCAN single point (20 atoms, 40 k-points): 8 s on 4 vCPUs (AMD EPYC).", "Our DFT code, HSE06 single point with band energies (20 atoms, 24 k-points, bands at 4 k-points): 82 s on 16 vCPUs (AMD EPYC).", "Our DFT code, r²SCAN single point with band energies (20 atoms, 90 k-points, bands at 4 k-points): 16 s on 4 vCPUs (AMD EPYC).", "Our DFT code, r²SCAN DFPT Γ-point phonons, permittivity and Born charges with their ground state (20 atoms, 40 k-points, further k-points of its own for the field's response): 41 s on 16 vCPUs (AMD EPYC).", "pydefect, finite-size charge corrections, 12 runs: 2 to 3 s each on 4 vCPUs (AMD EPYC), summing to 28 s.", "Its runs, timed or not, include those on the perfect crystal, and the semilocal search for the defect's structures."]}}